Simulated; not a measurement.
{"formula": "Sr2CuO2Cl2", "space_group": "I4/mmm", "property": "the electronic and static permittivities, Born charges and optical vibrations at Γ", "method": {"name": "the dielectric response, starting from the crystal as relaxed in r²SCAN+rVV10", "program": "our DFT code", "run_in": "r²SCAN+rVV10, with HSE06's ε∞", "as_run": ["Our DFT code calculated the vibrations at Γ and the Born charges in r²SCAN+rVV10, from the forces and the Berry phases with atoms moved, for the relaxed crystal, in its magnetic order and averaged over that order's domains. Perturbation theory here doesn't take that functional with spin, so the electronic permittivity is HSE06's, on the same structure. In our tests HSE06's electronic permittivity was 5% below the measured one in MnO, and 7 to 25% below PBEsol+U's in four oxides."], "by_quantity": ["birefringence: HSE06, on the structure from r²SCAN+rVV10, of the electrons alone, at long wavelengths; in size", "electronic permittivity: HSE06, on the structure from r²SCAN+rVV10", "refractive index: HSE06, on the structure from r²SCAN+rVV10, of the electrons alone, at long wavelengths"], "in_general": "Perturbation theory gives the electronic permittivity and, except in most magnets, the Born charges. Where it can't take the ground state's functional, another stands in. Harmonic vibrations give the ions' part. Against measurements, r²SCAN's electronic permittivity was typically 5% off (HSE06's 2%), at worst 31% high or 66% low, and the top frequency 3%. Across 120 crystals, r²SCAN's static permittivity was typically 4% off below 20, and 21% above. Our DFT code gives the electrons' response and force constants. A repeat uses VASP. Our own scripts take slopes where runs give only forces or Berry phases, impose symmetry and sum rules, find the modes, and apply Gonze and Lee's formulas."}, "notes": ["Our DFT code calculated the vibrations at Γ and the Born charges in r²SCAN+rVV10, from the forces and the Berry phases with atoms moved, for the relaxed crystal, in its magnetic order and averaged over that order's domains. Perturbation theory here doesn't take that functional with spin, so the electronic permittivity is HSE06's, on the same structure. In our tests HSE06's electronic permittivity was 5% below the measured one in MnO, and 7 to 25% below PBEsol+U's in four oxides."], "values": {"electronic_permittivity": "3.78 (in HSE06, on the structure from r²SCAN+rVV10)", "static_permittivity": 9.2, "refractive_index": "1.945 (in HSE06, on the structure from r²SCAN+rVV10)", "birefringence": "0.135 (in HSE06, on the structure from r²SCAN+rVV10)", "lowest_optical_vibration_at_Γ_in_cm⁻¹": "99 (in r²SCAN+rVV10)", "highest_vibration_at_Γ_without_the_longitudinal_shift_in_cm⁻¹": "522 (in r²SCAN+rVV10)", "highest_vibration_at_Γ_with_the_longitudinal_shift_in_cm⁻¹": 584}, "structure": {"cell": {"a": 3.947, "c": 15.573}, "sites": [["Sr", "4e", 0, 0, 0.3922], ["Cu", "2a", 0, 0, 0], ["O", "4c", 0, 0.5, 0], ["Cl", "4e", 0, 0, 0.1834]], "relaxed_in": "r²SCAN+rVV10", "starting_structure": "a measured one from the Crystallography Open Database"}, "notes_on_the_results": {"notes": ["Electronic permittivity ε∞, with the ions held: 3.95 in the plane of a and b and 3.44 along c, with a mean of 3.78. Well below the gap and above the vibrations, the mean gives a refractive index of 1.945, and the birefringence is 0.135, with the lower index for a field along c.", "Born charges in e, as means over directions: Sr +2.46, Cu +2.01 (principal values +1.02, +2.51 and +2.51), O −2.17 (principal values −3.09, −1.85 and −1.57), Cl −1.29.", "Static permittivity, with the ions free and the cell held: 9.05 in the plane of a and b and 9.61 along c, with a mean of 9.24. Of the 5.45 that the ions add to the mean, 1.77 comes from the vibration at 176 cm⁻¹ (kinetic energy 48% Sr, 24% Cl and 23% Cu), 1.47 from that at 145 cm⁻¹ (45% Cl, 43% Sr and 11% Cu) and 0.97 from that at 342 cm⁻¹ (85% O and 14% Cu). The lowest vibration that adds 0.1 or more is at 140 cm⁻¹ (55% Cl, 35% Cu and 10% O), and adds 0.17. The polar vibrations' mean frequency, weighted by what each adds and taken over inverse squares, is 185 cm⁻¹.", "Optical vibrations at Γ, without the longitudinal shift, in cm⁻¹: 99 (×2), 140* (×2), 145*, 151*, 170, 176* (×2), 188 (×2), 226, 250, 342* (×2), 366*, 522* (×2). Those marked * are infrared-active. The lowest one's kinetic energy is 83% Sr and 17% Cl, and the highest one's 90% O and 10% Cu. With the field that a long polar wave brings, the highest frequency in any direction is 584 cm⁻¹.", "For comparison, the crystal was relaxed again and calculated wholly in PBEsol, with a U of 7 eV on Cu, without dispersion forces. Its volume there is 0.7% smaller. That gives a mean electronic permittivity of 5.16 and a static one of 11.5, with the lowest vibration at 94 cm⁻¹."]}, "run_times": {"this_calculation": ["Our DFT code, r²SCAN+rVV10 finite-difference Γ-point phonons with their ground state (14 atoms, 120 k-points, spin-polarised): 26 min on 16 vCPUs (Intel Xeon).", "Our DFT code, r²SCAN+rVV10 single point with Berry-phase polarisation, 11 runs (14 atoms, 7×7×7 k-mesh, spin-polarised): 44 s to 6.4 min each on 16 vCPUs, summing to 28 min.", "Our DFT code, HSE06 single point (14 atoms, 36 k-points, spin-polarised): 20 s on 16 vCPUs (AMD EPYC).", "Our DFT code, HSE06 DFPT permittivity and Born charges with their ground state (14 atoms, 36 k-points, spin-polarised): 5.4 min on 32 vCPUs (AMD EPYC).", "Our DFT code, PBEsol+U single point, 6 runs (14 atoms, spin-polarised): from 4 s (36 k-points) to 14 s (192 k-points) on 4 vCPUs (AMD EPYC), summing to 46 s.", "Our DFT code, PBEsol+U search for the lowest filling of the orbitals, 2 runs (14 atoms, 15 k-points, spin-polarised, light settings): 3 s each on 4 vCPUs (AMD EPYC).", "Our DFT code, PBEsol+U relaxation (14 atoms, 72 k-points, spin-polarised, 5 steps): 10 s on 16 vCPUs (AMD EPYC).", "Our DFT code, PBEsol+U single point with band energies, 3 runs (14 atoms, 200 k-points, spin-polarised): from 8 s (bands at 57 k-points) to 14 s (bands at 106 k-points) on 16 vCPUs, summing to 34 s.", "Our DFT code, PBEsol+U DFPT Γ-point phonons, permittivity and Born charges with their ground state (14 atoms, 75 k-points, 672-point k-mesh for the field's response in a reduced basis, spin-polarised): 9.6 min on 16 vCPUs (AMD EPYC).", "Together these used 20 vCPU-hours."]}}